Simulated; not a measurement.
{"formula": "SrBPO5", "space_group": "P3_121", "property": "band gap", "method": {"name": "HSE06, without phonons or spin–orbit coupling, but for the values that name the coupling", "program": "dft"}, "values": {"band_gap_eV": 7.43, "gap_type": "direct", "valence_top_at": "Γ", "conduction_bottom_at": "Γ", "least_direct_gap_eV": 7.43, "band_gap_with_spin_orbit_eV": 7.43}, "structure": {"cell": {"a": 6.864, "c": 6.823}, "sites": [["Sr", "3a", 0.3936, 0, "1/3"], ["B", "3a", 0.9013, 0, "1/3"], ["P", "3b", 0.4048, 0, "5/6"], ["O", "3b", 0.9558, 0, "5/6"], ["O", "6c", 0.1382, 0.5869, 0.3118], ["O", "6c", 0.1499, 0.3373, 0.0387]], "relaxed_in": "r²SCAN", "starting_structure": "a measured one from the Crystallography Open Database"}, "ground_state": {"method": "r²SCAN", "program": "dft", "energy_above_hull_meV_per_atom": 0, "band_gap_eV": 6.28, "magnetic_order": "none"}, "notes_on_the_results": {"notes": ["Spin–orbit coupling doesn't change the gap in r²SCAN on this structure, and so is taken not to change HSE06's."], "on_the_method": {"known_error": "In our tests on 19 crystals other than halides to which it gave over 6 eV, HSE06 missed the measured gap, mostly an edge of absorption, by 0.65 eV on average, and was usually too narrow."}}, "run_times": {"this_property": ["HSE06 single point with band energies (24 atoms, 18 k-points, bands at 1 k-point): 42 s on 16 vCPUs (AMD EPYC).", "r²SCAN+SOC single point with band energies (24 atoms, 48 k-points, with a search for the band edges): 3.5 min on 16 vCPUs (Intel Xeon).", "Together these used 66 vCPU-minutes.", "Of these, the runs added for a study of the band edges with spin–orbit coupling used 55 vCPU-minutes."]}}